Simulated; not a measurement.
{"formula": "DyCoSn", "space_group": "Pnma", "property": "orbital make-up of the electronic states", "method": {"name": "r²SCAN, with Löwdin's projections of the states", "program": "our DFT code", "known_error": "In our tests on 61 crystals, our DFT code and VASP agreed within 0.05 eV on a centre and 1 point on a share nine times in ten, but another choice of orbitals often changes a share by 10 to 60% of itself, and typically moves a centre by 0.1 eV, or by 0.3 for an early metal's d and 0.7 for a metal's p."}, "notes": ["Our DFT code projects the states on free atoms' orbitals, made orthogonal by Löwdin's method, and our own script averages over energy, so counts and shares are approximate.", "A shell's centre is the mean energy of the middle 80% of its filled states, over all its element's atoms, and its marks are the means around their 10% and 90% points. Its count includes its share of the bonds, so a formally empty shell has one too.", "Energies are from the Fermi level, and states are counted down to −12 eV, or −17 for Dy 5d, Sn 5s and Sn 5p. A shell may have gaps between its marks, so its centre is a mean and needn't be a level. Weight in a distant band can pull a mark far out, and the centre too.", "Densities of states are of both spins, and are converged to about 5%, except beside narrow peaks and in dips. Those at the Fermi level are averaged over about 0.1 eV, so beside a steep edge they take in its tail.", "The rest of the states lies in shells that aren't named, such as most elements' outer s, or in no orbital, as between the atoms. Most metals' empty p shells aren't projected on, so their neighbours' counts and shares take in part of that weight.", "The d shell of Dy is wide enough to take in part of the neighbours' states, so its weight in the filled states and at the Fermi level can be too high.", "These states are calculated without spin–orbit coupling, which would split Sn 5p.", "The remaining notes are on the crystal's structure and ground state.", "Dy is calculated as trivalent, with its 4f electrons held in the core, so their moment and levels are left out. Its PAW file is pslibrary's, regenerated with an added f projector that was set by agreement with VASP.", "r²SCAN puts the magnetic metals Cr, Fe and Co too low in energy beside many of their compounds, so one that has been made can seem unstable, most of all where that element is among its competing phases.", "A non-collinear magnetic order, of which none was calculated, may be lower.", "The ground state's values with spin–orbit coupling are our DFT code's without it, plus the changes that VASP finds in r²SCAN, since our DFT code can't add it with our PAW files that hold 4f electrons in the core.", "r²SCAN can give a metal moments that are too large, or that the real one lacks, and can choose the wrong order."], "caution": "The crystal's structure or ground state is in some doubt; see the notes after the results.", "structure": {"cell": {"a": 7.344, "b": 4.584, "c": 7.437}, "sites": [["Dy", "4c", 0.024, 0.25, 0.2119], ["Co", "4c", 0.3429, 0.25, 0.9335], ["Sn", "4c", 0.2084, 0.25, 0.6026]], "relaxed_in": "r²SCAN", "starting_structure": "a calculated one from the Materials Project"}, "values": {"filled_shells": {"Dy 5d": {"electrons_per_atom": 2.3, "centre_eV": -2.22, "lower_mark_eV": -6.5, "upper_mark_eV": -0.4}, "Co 3d": {"electrons_per_atom": 7.8, "centre_eV": -2.16, "lower_mark_eV": -3.5, "upper_mark_eV": -0.8}, "Sn 5s": {"electrons_per_atom": 1.3, "centre_eV": -7.96, "lower_mark_eV": -9.0, "upper_mark_eV": -5.1}, "Sn 5p": {"electrons_per_atom": 3.2, "centre_eV": -2.72, "lower_mark_eV": -4.6, "upper_mark_eV": -0.8}}, "states_at_the_fermi_level_per_eV_per_atom": 0.51, "mean_states_per_eV_per_atom_in_ranges_from_the_fermi_level": {"−1.5 to 0 eV": 0.97, "−0.3 to 0 eV": 0.51, "0 to 0.3 eV": 0.58, "0 to 1.5 eV": 0.59}, "shares_at_the_fermi_level_percent": {"Co 3d": 45, "Dy 5d": 35, "Sn 5p": 12, "Sn 5s": 1, "the rest": 7}, "states_at_the_fermi_level_per_eV_per_atom_of_its_element": {"Dy 5d": 0.54, "Co 3d": 0.69, "Sn 5s": 0.01, "Sn 5p": 0.18}}, "ground_state": {"method": "r²SCAN", "program": "our DFT code", "energy_above_hull_meV_per_atom": 51, "magnetic_order_without_4f_moments": "antiferromagnetic"}, "notes_on_the_results": {"notes": ["Within 1.5 eV of the Fermi level the density of states, per eV and atom and averaged over about 0.1 eV, is highest (1.80) at −1.15 eV. It stays above half of that from −1.98 to −0.73 eV, which reaches beyond those 1.5 eV. Within 1.5 eV of the Fermi level it is lowest (0.32) at +0.65 eV.", "The remaining notes are on the crystal's structure and ground state.", "Learned potentials relaxed some other structures of this formula and put them higher, and DFT didn't calculate them, so one may still be lower."]}, "run_times": {"this_property": ["Our DFT code, r²SCAN single point with density of states (12 atoms, 200 k-points, 1,134-point k-mesh for the density of states, spin-polarised): 2.1 min on 16 vCPUs (AMD EPYC)."]}}